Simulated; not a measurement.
{"film": "amorphous In–Ga–Zn oxide (In:Ga:Zn = 1:4:1)", "defect": "one H in an oxygen vacancy", "method": "Plane-wave PAW DFT in VASP 6.6.1, with the potentials In_d, Ga_d_GW, Zn, O and H, at 450 eV, in a periodic amorphous cell of about 72 metal atoms, made self-consistent at the one k-point (¼, ¼, ¼). Each run begins with a rough one in PBEsol, which in a charged cell gives a BRMIX warning, as it starts from neutral atoms. Every run is a single point at a structure that r²SCAN relaxed in our DFT code, in a cell that a learned potential had quenched. A defect's structure is a minimum from a search about one site. It needn't be the lowest there, nor its charge the stable one. The cell has one defect for about 100 O, and a uniform background cancels any charge. Its O are matched to the perfect film's by the least movement, which also names any vacant site, and a distance from the defect is from the nearest of that site and its H. r²SCAN and LAK are meta-GGAs, and HSE06 is a screened hybrid. A shift is a core electron's binding energy, as XPS sees it, less its element's mean in the perfect cell. An initial-state shift has no hole, and is that of the depth of r²SCAN's 1s level, for the metals too. A shift with the hole comes from the cost in total energy of taking an electron from one atom's O 1s, In 3d, Ga 2p or Zn 2p shell and out of the cell, while the valence electrons relax, without spin, and the atoms and the other core electrons are held. That cost less the 1s level's depth is set against its mean over eight O, or two atoms of that metal, drawn at random from the perfect cell, and the difference is added to the initial-state shift. A defect's cell is aligned with the perfect one on the levels of the half of the atoms that lie furthest from the defect. The atoms described are any hydroxyl's O, the nearest metal to any H on metal and, where electrons are trapped, the nearby metal or pair of metals whose spheres gain most s electrons in r²SCAN. Beside an H, those must also match the metals that hold the electrons in our DFT code. If that leaves no O or no metal, the most changed one is added, which is that within 4 Å whose 1s level the defect moves most, up or down. In, Ga and Zn count as bonded to O within 2.65, 2.35 and 2.5 Å, and to H within 2.45, 2.2 and 2.25, and H to O within 1.3.", "film's_making": "The film is modelled by 8 cubic, periodic and stoichiometric cells of 174 atoms, with no surface and no hydrogen of their own. A learned potential cooled each from a melt, at 10 K/ps from 1,900 to 700 K, at no pressure. r²SCAN relaxed the cells to zero pressure, though a cube keeps a shear stress of about 1 GPa, and aged them: it put a vacancy (neutral, and +2) or a proton at each O, or a hydride beside each metal atom, relaxed, undid that and relaxed again, and kept any form that was over 0.04 eV lower with no O–O or metal–metal bond. A wider search can still find lower ones. A sputtered or ALD film isn't made so, and its structure may differ.", "known_errors": "An initial-state shift can have the wrong sign beside a defect: in our first 450 or so defects, r²SCAN's hole added 0.4 to 1.0 eV at a hydroxyl, and took 0.3 to 1.0 eV from a metal with trapped electrons, 0.2 ± 0.1 from a hydride's metal and 0.1 ± 0.2 from an O beside a vacancy. Beside a charged defect that was alone, with no free carriers, the shifts would be roughly 0.2 eV higher for each positive charge and lower for each negative one, which can be 100% of them, and that isn't added. The few drawn atoms leave the zero of the shifts with a hole unsure by about 0.04 eV, or 8% of a shift of 0.5 eV. In five defects' cells, a cutoff of 600 eV or four k-points moved r²SCAN's shifts by at most 0.01 eV, or 2% of their mean size. Between gases, such shifts were within about 5% of those of PySCF with all electrons, though each metal had only two or three gases. No larger cell was tried, and no second code has repeated a film.", "lab_check": "Against hydroxyls' measured O 1s shifts in eight crystalline hydroxides and oxyhydroxides, r²SCAN's were 14% (0.16 eV) off on average, mostly too small, which passes our bar of 25%. LAK's and HSE06's were 12% off. In amorphous InGaZnO₄, ZnGa₂O₄ and ZnAl₂O₄, seven separations of O 1s from a metal's line, less the same in that metal's own oxide, were 92% (0.23 eV) off in r²SCAN, which misses that bar, though the sources themselves scatter by 0.1 to 0.3 eV. The shifts of metal–metal bonds in GaSe and InSe had the right sign and were 33% too small, but are too few for a test. No shift at a vacancy or a hydride was checked.", "series": "XPS shifts: single H atoms in oxygen vacancies in amorphous In–Ga–Zn oxide (In:Ga:Zn = 1:4:1)", "cell": {"name": "cell 1, site 95", "atoms_with_no_defect": "In12 Ga48 Zn12 O102", "side_Å": 12.91, "film's_density_g/cm³": 5.53}, "charge": "−1", "hydrogen_is": "H on metal", "metals_about_the_vacant_site_in_the_perfect_film": "Ga3", "atoms_within_4_Å_of_the_defect_or_described_below,_by_their_numbers_in_this_cell,_xyz_in_Å": "the vacant site: 0.18 0.60 -0.93; H 173: 0.00 0.00 0.00; Ga 50: 0.77 0.67 -2.29; Ga 18: 1.41 -0.44 0.49; Ga 44: -0.78 1.89 -0.84; O 152: 2.31 -0.04 -1.11; Ga 37: -0.45 -2.05 -1.03; O 167: 0.15 -1.15 -2.52; O 166: -0.65 2.08 1.11; O 154: -1.84 -1.65 0.09; O 122: 0.43 -0.92 2.26; O 102: 1.09 -2.41 0.08; O 89: -2.54 1.32 -0.98; O 149: 2.08 2.58 0.16; In 9: -1.63 -1.41 2.20; O 150: 2.14 2.15 -2.89; O 136: 0.16 0.99 -4.17; O 88: 2.78 -0.11 1.74; O 111: -0.85 3.80 -0.98; Ga 27: 1.01 2.80 1.57; Ga 29: 2.43 3.28 -1.45; Ga 28: 1.05 -2.99 1.96; Ga 12: 1.71 0.08 3.33; Ga 53: 3.57 -1.15 -1.78; Ga 15: -1.59 0.44 -4.41; O 119: 1.29 1.92 3.19; Zn 64: -3.73 1.19 0.51", "about_this_form": ["A wider search in r²SCAN has since found a lower form at this site and charge.", "Its H is bonded as at charge +1, and metals nearby trap the two further electrons. Except in Ga-rich films with no In, such forms nearly always lie over their site's form at +1 in HSE06, even with the Fermi level at the conduction edge."], "atoms": [{"line": "O 1s of atom 149", "is": "the most changed O within 4 Å", "neighbours_(and_how_many_O_each_metal_has)": "Ga at 1.78 Å (4 O), Ga at 1.79 Å (4 O)", "from_the_defect_Å": 2.95, "in_the_perfect_film": "Ga at 1.84 Å (4 O), Ga at 1.88 Å (4 O), Ga at 2.04 Å (5 O)", "moved_from_there_Å": 0.34, "initial-state_shift_in_r²SCAN_eV": -0.74, "of_which_the_change_from_the_perfect_film_eV": -1.25, "shift_with_the_hole_eV": {"r²SCAN": -0.71, "LAK": -0.7, "HSE06": -0.76}}, {"line": "Ga 2p of atom 18", "is": "the nearest metal to an H on metal", "neighbours": "O at 1.87, 1.88, 2.03 and 2.08 Å; H at 1.56 Å; nearest metal Ga at 2.90 Å", "from_the_defect_Å": 1.56, "in_the_perfect_film": "O at 1.84, 1.94, 1.96, 1.98 and 2.04 Å; nearest metal Ga at 2.88 Å", "moved_from_there_Å": 0.77, "initial-state_shift_in_r²SCAN_eV": -0.23, "of_which_the_change_from_the_perfect_film_eV": -0.34, "shift_with_the_hole_eV": {"r²SCAN": -0.48, "LAK": -0.46, "HSE06": -0.52}}, {"line": "Ga 2p of atom 50", "is": "a metal with a share of the trapped electrons", "neighbours": "O at 1.94, 2.01, 2.06 and 2.10 Å; nearest metal Ga at 2.44 Å", "from_the_defect_Å": 1.48, "in_the_perfect_film": "O at 1.91, 1.93, 1.94, 1.98, 2.08 and 2.16 Å; nearest metal Ga at 2.89 Å", "moved_from_there_Å": 0.68, "s_electrons_gained_in_r²SCAN": 0.13, "initial-state_shift_in_r²SCAN_eV": -0.24, "of_which_the_change_from_the_perfect_film_eV": 0.1, "shift_with_the_hole_eV": {"r²SCAN": -0.66, "LAK": -0.66, "HSE06": -0.71}}, {"line": "Ga 2p of atom 44", "is": "a metal with a share of the trapped electrons", "neighbours": "O at 1.86, 1.91 and 1.97 Å; nearest metal Ga at 2.44 Å", "from_the_defect_Å": 1.61, "in_the_perfect_film": "O at 1.80, 1.81, 1.85 and 1.90 Å; nearest metal Zn at 3.09 Å", "moved_from_there_Å": 0.37, "s_electrons_gained_in_r²SCAN": 0.1, "initial-state_shift_in_r²SCAN_eV": -0.57, "of_which_the_change_from_the_perfect_film_eV": -0.29, "shift_with_the_hole_eV": {"r²SCAN": -1.01, "LAK": -1.05, "HSE06": -1.06}}], "other_atoms_within_4_Å": {"columns": "the atom (and its neighbours), its distance from the defect in Å, its initial-state shift in r²SCAN, and the change in that from the perfect film, in eV", "rows": ["O 152 (Ga3) 2.23 -0.54 -0.12", "Ga 37 (4 O) 2.34 -0.28 0.07", "O 167 (Ga2Zn) 2.36 -0.75 -0.08", "O 166 (Ga3) 2.45 -0.14 -0.37", "O 154 (InGaZn) 2.48 -0.25 -0.04", "O 122 (InGa3, was InGa2) 2.48 -0.51 -0.43", "O 102 (Ga4, was Ga3) 2.64 0.53 0.33", "O 89 (InGaZn) 2.82 -0.72 -0.27", "In 9 (5 O) 3.08 0.03 -0.26", "O 150 (Ga3) 3.17 0.21 -0.01", "O 136 (Ga3) 3.26 0.05 0.00", "O 88 (Ga3, was InGa3) 3.28 -0.04 -0.15", "O 111 (InGaZn2) 3.36 -0.47 -0.33", "Ga 27 (4 O) 3.37 0.00 -0.52", "Ga 29 (4 O) 3.54 -0.13 -0.50", "Ga 28 (5 O, was 4 O) 3.73 -0.05 -0.07", "Ga 12 (5 O) 3.74 -0.01 -0.22", "Ga 53 (4 O) 3.90 -0.08 0.02", "Ga 15 (4 O) 3.90 0.09 0.08", "O 119 (Ga4) 3.94 0.41 -0.13", "Zn 64 (4 O) 3.95 -0.24 0.02"]}, "initial-state_shifts_in_r²SCAN_of_the_cell's_101_O": {"mean_change_from_the_perfect_film_of_the_13_within_4_Å_eV": -0.22, "greatest_eV": {"here": 1.21, "at_the_same_sites_in_the_perfect_film": 1.32}, "number_over_+0.8_eV": {"here": 2, "at_the_same_sites_in_the_perfect_film": 2}}, "rough_addition_to_the_shifts_beside_the_defect_if_it_were_alone,_with_no_background_or_free_carriers,_as_a_point_charge_in_the_film's_calculated_static_permittivity_eV": -0.22, "mean_seconds_for_one_hole_on_16_vCPUs,_with_the_last_two_starting_from_r²SCAN's_orbitals": {"the start in PBEsol": 293, "r²SCAN": 419, "LAK": 434, "HSE06": 2654}, "run_times": ["r²SCAN ground state, with core levels and field gradients, in VASP, 2 runs (174 atoms): 453 to 560 s each on 16 vCPUs (AMD EPYC, Intel Xeon).", "single points with a core hole in r²SCAN, then LAK, then HSE06, in VASP, 4 runs (174 atoms): 2,419 to 4,462 s each on 16 vCPUs (AMD EPYC).", "LAK ground state, with core levels and field gradients, in VASP (174 atoms): 800 s on 16 vCPUs (AMD EPYC).", "HSE06 ground state, with core levels and field gradients, in VASP (174 atoms): 2,882 s on 16 vCPUs (AMD EPYC)."]}